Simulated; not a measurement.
{"series": "A free film of Hf0.5Zr0.5O2 with faces that come from the fluorite cube's {111}, 5 layers of cations thick, at its crystal's own lattice, with 1 × (3 O replaced by 2 N) on each face of the cell", "what_changes": "the phase and its face", "about": "These values are gathered from the members' own records, and the series may have further members that aren't given here. A pair of members is compared in the methods that have both. The methods disagree on it if two put it in opposite orders, each by more than any stated margin, and it's otherwise too close to tell if one is within that margin. Signs are counted likewise. A percentage is null where the mean size is within the margin. Agreement between methods doesn't show that they're right.", "quantities": [{"quantity": "the mean surface energy of its two faces, against free NH3 and H2O at 0 K, in J/m²", "methods_and_checks": ["Single points, in VASP unless another code is named, on r²SCAN+rVV10 structures that the learned potential PET-MAD searched, at 0 K with static nuclei. One-shot HSE06 is HSE06's energy and levels on r²SCAN+rVV10's orbitals, without self-consistency. It hasn't been checked against measurements. A search with twice the effort, from another seed, found a lower form, by over 0.02 J/m², in 3 of 34 films with an ending or moved ions that keep their phase. The largest gain was 0.09 J/m², or 8% of their mean surface energy. The records give the forms so found, but a film with no such start may have missed as much."], "members": [{"member": "monoclinic (P2₁/c), (-111)", "r²SCAN+rVV10": 3.424, "r²SCAN": 3.161, "PBEsol": 2.899, "LDA": 3.265, "one-shot HSE06": 2.895}, {"member": "monoclinic (P2₁/c), (111)", "r²SCAN+rVV10": 3.369, "r²SCAN": 3.101, "PBEsol": 2.866, "LDA": 3.258, "one-shot HSE06": 2.838}, {"member": "polar orthorhombic (Pca2₁), (111)", "note": "Its faces have over 11 μC/cm² of uncancelled charge."}, {"member": "tetragonal (P4₂/nmc), (101)", "note": "A film that we count as having left this phase is 0.03 J/m² lower in r²SCAN+rVV10. The bare film that its change counts from is only metastable, 0.03 J/m² over one that has left the phase, in r²SCAN+rVV10.", "r²SCAN+rVV10": 3.283, "r²SCAN": 2.985, "PBEsol": 2.781, "LDA": 3.205, "one-shot HSE06": 2.719}], "agreement": {"margin": 0.02, "all methods": {"on_each_member's_sign": {"agree": 3, "disagree": 0}, "on_each_pair's_order": {"agree": 2, "disagree": 0, "too_close_to_tell": 1}}, "r²SCAN against r²SCAN+rVV10": {"on_each_member's_sign": {"agree": 3, "disagree": 0}, "on_each_pair's_order": {"agree": 3, "disagree": 0}, "mean_difference": -0.276, "mean_absolute_difference_as_percent_of_the_mean_size": 8.2, "mean_absolute_difference_in_changes_between_members_as_percent_of_their_mean_size": 24.8}, "PBEsol against r²SCAN+rVV10": {"on_each_member's_sign": {"agree": 3, "disagree": 0}, "on_each_pair's_order": {"agree": 3, "disagree": 0}, "mean_difference": -0.51, "mean_absolute_difference_as_percent_of_the_mean_size": 15.2, "mean_absolute_difference_in_changes_between_members_as_percent_of_their_mean_size": 16.3}, "LDA against r²SCAN+rVV10": {"on_each_member's_sign": {"agree": 3, "disagree": 0}, "on_each_pair's_order": {"agree": 2, "disagree": 0, "too_close_to_tell": 1}, "mean_difference": -0.116, "mean_absolute_difference_as_percent_of_the_mean_size": 3.5, "mean_absolute_difference_in_changes_between_members_as_percent_of_their_mean_size": 57.4}, "one-shot HSE06 against r²SCAN+rVV10": {"on_each_member's_sign": {"agree": 3, "disagree": 0}, "on_each_pair's_order": {"agree": 3, "disagree": 0}, "mean_difference": -0.541, "mean_absolute_difference_as_percent_of_the_mean_size": 16.1, "mean_absolute_difference_in_changes_between_members_as_percent_of_their_mean_size": 24.8}}}, {"quantity": "the film's energy over the compound's usual crystal, against free NH3 and H2O at 0 K, in meV per cation", "methods_and_checks": ["Single points, in VASP unless another code is named, on r²SCAN+rVV10 structures that the learned potential PET-MAD searched, at 0 K with static nuclei. One-shot HSE06 is HSE06's energy and levels on r²SCAN+rVV10's orbitals, without self-consistency. It hasn't been checked against measurements. A search with twice the effort, from another seed, found a lower form, by over 0.02 J/m², in 3 of 34 films with an ending or moved ions that keep their phase. The largest gain was 0.09 J/m², or 8% of their mean surface energy. The records give the forms so found, but a film with no such start may have missed as much."], "members": [{"member": "monoclinic (P2₁/c), (-111)", "r²SCAN+rVV10": 939.6, "r²SCAN": 867.3, "PBEsol": 795.5, "LDA": 895.9, "one-shot HSE06": 794.5}, {"member": "monoclinic (P2₁/c), (111)", "r²SCAN+rVV10": 1030.1, "r²SCAN": 948.0, "PBEsol": 876.3, "LDA": 996.2, "one-shot HSE06": 867.7}, {"member": "polar orthorhombic (Pca2₁), (111)", "note": "Its faces have over 11 μC/cm² of uncancelled charge.", "r²SCAN+rVV10": 1015.0, "r²SCAN": 950.1, "PBEsol": 878.7, "LDA": 976.1, "one-shot HSE06": 881.1}, {"member": "tetragonal (P4₂/nmc), (101)", "note": "A film that we count as having left this phase is 0.03 J/m² lower in r²SCAN+rVV10. The bare film that its change counts from is only metastable, 0.03 J/m² over one that has left the phase, in r²SCAN+rVV10.", "r²SCAN+rVV10": 1018.6, "r²SCAN": 954.0, "PBEsol": 889.3, "LDA": 986.4, "one-shot HSE06": 891.0}], "agreement": {"margin": 3.0, "all methods": {"on_each_member's_sign": {"agree": 4, "disagree": 0}, "on_each_pair's_order": {"agree": 4, "disagree": 2}}, "r²SCAN against r²SCAN+rVV10": {"on_each_member's_sign": {"agree": 4, "disagree": 0}, "on_each_pair's_order": {"agree": 4, "disagree": 1, "too_close_to_tell": 1}, "mean_difference": -71.0, "mean_absolute_difference_as_percent_of_the_mean_size": 7.1, "mean_absolute_difference_in_changes_between_members_as_percent_of_their_mean_size": 21.8}, "PBEsol against r²SCAN+rVV10": {"on_each_member's_sign": {"agree": 4, "disagree": 0}, "on_each_pair's_order": {"agree": 4, "disagree": 1, "too_close_to_tell": 1}, "mean_difference": -141.0, "mean_absolute_difference_as_percent_of_the_mean_size": 14.1, "mean_absolute_difference_in_changes_between_members_as_percent_of_their_mean_size": 29.6}, "LDA against r²SCAN+rVV10": {"on_each_member's_sign": {"agree": 4, "disagree": 0}, "on_each_pair's_order": {"agree": 6, "disagree": 0}, "mean_difference": -37.2, "mean_absolute_difference_as_percent_of_the_mean_size": 3.7, "mean_absolute_difference_in_changes_between_members_as_percent_of_their_mean_size": 14.4}, "one-shot HSE06 against r²SCAN+rVV10": {"on_each_member's_sign": {"agree": 4, "disagree": 0}, "on_each_pair's_order": {"agree": 4, "disagree": 2}, "mean_difference": -142.0, "mean_absolute_difference_as_percent_of_the_mean_size": 14.2, "mean_absolute_difference_in_changes_between_members_as_percent_of_their_mean_size": 42.0}}}, {"quantity": "the film's gap, in eV", "methods_and_checks": ["Single points, in VASP unless another code is named, on r²SCAN+rVV10 structures that the learned potential PET-MAD searched, at 0 K with static nuclei. One-shot HSE06 is HSE06's energy and levels on r²SCAN+rVV10's orbitals, without self-consistency. The crystals' ionisation energies in HSE06, one-shot or self-consistent, against 9 from photoemission on oxides and GaN: 7% off on average (our mark is 10%), and 3 are too large in size; the changes between them are 71% off (mark 50%), and 24 of 27 go the right way. This missed our marks. A search with twice the effort, from another seed, found a lower form, by over 0.02 J/m², in 3 of 34 films with an ending or moved ions that keep their phase. The largest gain was 0.09 J/m², or 8% of their mean surface energy. The records give the forms so found, but a film with no such start may have missed as much. One-shot gaps are wider than self-consistent ones by 10% in TiO2, 32% in CeO2, and within 5% of them in our other compounds that had both."], "members": [{"member": "monoclinic (P2₁/c), (-111)", "r²SCAN+rVV10": 2.87, "one-shot HSE06": 3.69}, {"member": "monoclinic (P2₁/c), (111)", "r²SCAN+rVV10": 4.07, "one-shot HSE06": 5.04}, {"member": "polar orthorhombic (Pca2₁), (111)", "note": "Its faces have over 11 μC/cm² of uncancelled charge.", "r²SCAN+rVV10": 2.76, "one-shot HSE06": 3.75}, {"member": "tetragonal (P4₂/nmc), (101)", "note": "A film that we count as having left this phase is 0.03 J/m² lower in r²SCAN+rVV10. The bare film that its change counts from is only metastable, 0.03 J/m² over one that has left the phase, in r²SCAN+rVV10.", "r²SCAN+rVV10": 3.84, "one-shot HSE06": 4.84}], "agreement": {"margin": 0.05, "one-shot HSE06 against r²SCAN+rVV10": {"on_each_member's_sign": {"agree": 4, "disagree": 0}, "on_each_pair's_order": {"agree": 5, "disagree": 1}, "mean_difference": 0.945, "mean_absolute_difference_as_percent_of_the_mean_size": 27.9, "mean_absolute_difference_in_changes_between_members_as_percent_of_their_mean_size": 11.4}}}, {"quantity": "the crystal's ionisation energy through the film's faces, as their mean, in eV", "methods_and_checks": ["Single points, in VASP unless another code is named, on r²SCAN+rVV10 structures that the learned potential PET-MAD searched, at 0 K with static nuclei. One-shot HSE06 is HSE06's energy and levels on r²SCAN+rVV10's orbitals, without self-consistency. The crystals' ionisation energies in HSE06, one-shot or self-consistent, against 9 from photoemission on oxides and GaN: 7% off on average (our mark is 10%), and 3 are too large in size; the changes between them are 71% off (mark 50%), and 24 of 27 go the right way. This missed our marks. A search with twice the effort, from another seed, found a lower form, by over 0.02 J/m², in 3 of 34 films with an ending or moved ions that keep their phase. The largest gain was 0.09 J/m², or 8% of their mean surface energy. The records give the forms so found, but a film with no such start may have missed as much. One-shot gaps are wider than self-consistent ones by 10% in TiO2, 32% in CeO2, and within 5% of them in our other compounds that had both."], "members": [{"member": "monoclinic (P2₁/c), (-111)", "r²SCAN+rVV10": 6.35, "one-shot HSE06": 7.08}, {"member": "monoclinic (P2₁/c), (111)", "r²SCAN+rVV10": 6.64, "one-shot HSE06": 7.37}, {"member": "polar orthorhombic (Pca2₁), (111)", "note": "Its faces have over 11 μC/cm² of uncancelled charge."}, {"member": "tetragonal (P4₂/nmc), (101)", "note": "A film that we count as having left this phase is 0.03 J/m² lower in r²SCAN+rVV10. The bare film that its change counts from is only metastable, 0.03 J/m² over one that has left the phase, in r²SCAN+rVV10.", "r²SCAN+rVV10": 7.31, "one-shot HSE06": 8.01}], "agreement": {"margin": 0.05, "one-shot HSE06 against r²SCAN+rVV10": {"on_each_member's_sign": {"agree": 3, "disagree": 0}, "on_each_pair's_order": {"agree": 3, "disagree": 0}, "mean_difference": 0.72, "mean_absolute_difference_as_percent_of_the_mean_size": 10.6, "mean_absolute_difference_in_changes_between_members_as_percent_of_their_mean_size": 3.1}}}, {"quantity": "the energy of the change from the bare film, against free NH3 and H2O at 0 K, in eV for each (3 O replaced by 2 N)", "methods_and_checks": ["Single points, in VASP unless another code is named, on r²SCAN+rVV10 structures that the learned potential PET-MAD searched, at 0 K with static nuclei. One-shot HSE06 is HSE06's energy and levels on r²SCAN+rVV10's orbitals, without self-consistency. It hasn't been checked against measurements. A search with twice the effort, from another seed, found a lower form, by over 0.02 J/m², in 3 of 34 films with an ending or moved ions that keep their phase. The largest gain was 0.09 J/m², or 8% of their mean surface energy. The records give the forms so found, but a film with no such start may have missed as much."], "members": [{"member": "monoclinic (P2₁/c), (-111)", "r²SCAN+rVV10": 5.475, "r²SCAN": 5.39, "PBEsol": 4.863, "LDA": 5.277, "one-shot HSE06": 4.975}, {"member": "monoclinic (P2₁/c), (111)", "r²SCAN+rVV10": 5.276, "r²SCAN": 5.168, "PBEsol": 4.667, "LDA": 5.136, "one-shot HSE06": 4.721}, {"member": "polar orthorhombic (Pca2₁), (111)", "note": "Its faces have over 11 μC/cm² of uncancelled charge.", "r²SCAN+rVV10": 5.054, "r²SCAN": 4.95, "PBEsol": 4.41, "LDA": 4.822, "one-shot HSE06": 4.48}, {"member": "tetragonal (P4₂/nmc), (101)", "note": "A film that we count as having left this phase is 0.03 J/m² lower in r²SCAN+rVV10. The bare film that its change counts from is only metastable, 0.03 J/m² over one that has left the phase, in r²SCAN+rVV10.", "r²SCAN+rVV10": 4.996, "r²SCAN": 4.809, "PBEsol": 4.403, "LDA": 4.954, "one-shot HSE06": 4.331}], "agreement": {"margin": 0.03, "all methods": {"on_each_member's_sign": {"agree": 4, "disagree": 0}, "on_each_pair's_order": {"agree": 5, "disagree": 1}}, "r²SCAN against r²SCAN+rVV10": {"on_each_member's_sign": {"agree": 4, "disagree": 0}, "on_each_pair's_order": {"agree": 6, "disagree": 0}, "mean_difference": -0.121, "mean_absolute_difference_as_percent_of_the_mean_size": 2.3, "mean_absolute_difference_in_changes_between_members_as_percent_of_their_mean_size": 18.7}, "PBEsol against r²SCAN+rVV10": {"on_each_member's_sign": {"agree": 4, "disagree": 0}, "on_each_pair's_order": {"agree": 5, "disagree": 0, "too_close_to_tell": 1}, "mean_difference": -0.615, "mean_absolute_difference_as_percent_of_the_mean_size": 11.8, "mean_absolute_difference_in_changes_between_members_as_percent_of_their_mean_size": 9.4}, "LDA against r²SCAN+rVV10": {"on_each_member's_sign": {"agree": 4, "disagree": 0}, "on_each_pair's_order": {"agree": 5, "disagree": 1}, "mean_difference": -0.153, "mean_absolute_difference_as_percent_of_the_mean_size": 2.9, "mean_absolute_difference_in_changes_between_members_as_percent_of_their_mean_size": 37.9}, "one-shot HSE06 against r²SCAN+rVV10": {"on_each_member's_sign": {"agree": 4, "disagree": 0}, "on_each_pair's_order": {"agree": 6, "disagree": 0}, "mean_difference": -0.573, "mean_absolute_difference_as_percent_of_the_mean_size": 11.0, "mean_absolute_difference_in_changes_between_members_as_percent_of_their_mean_size": 31.0}}}, {"quantity": "the mean surface stress, in N/m", "methods_and_checks": ["Single points, in VASP unless another code is named, on r²SCAN+rVV10 structures that the learned potential PET-MAD searched, at 0 K with static nuclei. One-shot HSE06 is HSE06's energy and levels on r²SCAN+rVV10's orbitals, without self-consistency. It hasn't been checked against measurements. A search with twice the effort, from another seed, found a lower form, by over 0.02 J/m², in 3 of 34 films with an ending or moved ions that keep their phase. The largest gain was 0.09 J/m², or 8% of their mean surface energy. The records give the forms so found, but a film with no such start may have missed as much."], "members": [{"member": "monoclinic (P2₁/c), (-111)", "r²SCAN+rVV10": 3.09}, {"member": "monoclinic (P2₁/c), (111)", "r²SCAN+rVV10": 3.6}, {"member": "polar orthorhombic (Pca2₁), (111)", "note": "Its faces have over 11 μC/cm² of uncancelled charge."}, {"member": "tetragonal (P4₂/nmc), (101)", "note": "A film that we count as having left this phase is 0.03 J/m² lower in r²SCAN+rVV10. The bare film that its change counts from is only metastable, 0.03 J/m² over one that has left the phase, in r²SCAN+rVV10.", "r²SCAN+rVV10": 4.46}]}]}